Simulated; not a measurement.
{"formula": "Al3Te3I", "space_group": "Pnma", "property": "band gap", "method": {"name": "HSE06, without phonons or spin–orbit coupling, but for the values that name the coupling", "program": "dft", "known_error": "In our tests on 150 semiconductors to which it gave 1 to 4 eV, HSE06 missed the measured gap by 0.3 eV on average, and was up to about 1 eV too narrow in ionic ones."}, "notes": ["The change that spin–orbit coupling makes to the gap is from HSE06 made self-consistent with it."], "structure": {"cell": {"a": 11.303, "b": 4.107, "c": 19.886}, "sites": [["Al", "4c", 0.0481, 0.25, 0.1008], ["Al", "4c", 0.1651, 0.25, 0.6324], ["Al", "4c", 0.169, 0.25, 0.9924], ["Te", "4c", 0.0923, 0.25, 0.8657], ["Te", "4c", 0.177, 0.25, 0.4996], ["Te", "4c", 0.2258, 0.25, 0.1904], ["I", "4c", 0.4521, 0.25, 0.8313]], "relaxed_in": "r²SCAN+rVV10", "starting_structure": "a measured one from the Crystallography Open Database"}, "values": {"band_gap_eV": 2.54, "gap_type": "direct", "valence_top_at": "Γ", "conduction_bottom_at": "Γ", "least_direct_gap_eV": 2.54, "band_gap_with_spin_orbit_eV": 2.5, "least_direct_gap_with_spin_orbit_eV": 2.5}, "ground_state": {"method": "r²SCAN+rVV10", "program": "dft", "energy_above_hull_meV_per_atom": 0, "band_gap_eV": 2.19, "band_gap_with_spin_orbit_eV": 2.16, "magnetic_order": "none"}, "run_times": {"this_property": ["HSE06 single point with band energies, 2 runs (28 atoms, 6 k-points): 26 s (bands at 2 k-points) and 37 s (bands at 8 k-points) on 32 vCPUs (AMD EPYC).", "HSE06+SOC single point with band energies (28 atoms, 6 k-points, bands at 2 k-points): 2.9 min on 32 vCPUs (AMD EPYC).", "Together these used 2.1 vCPU-hours."]}}